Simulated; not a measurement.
{"subject": "A step of wet etching: the Si–O bond of Si(CH₃)₂(OH)–OSi(OH)₃, attacked in water by water, with 3 further water molecules", "context": "The cluster is a free molecule that stands for one site of a low-k organosilicate, with no lattice to hold it. The etchant is met in rinses and every aqueous bath. Clusters and etchants are crossed systematically, so this needn't be a workable etch, and one step's rate isn't a film's etch rate.", "cluster_smiles": "C[Si:1](C)(O)[O:2][Si](O)(O)O", "etchant_smiles": "[OH2:3]", "numbered_atoms": "1 is the centre, 2 leaves it, and 3 or an atom like it attacks. Protons on N, O, S and halogens are free to move, so the names are of the starting forms.", "total_charge": 0, "method": {"search": "A learned potential (OrbMol-v2), with a correction for the solvent that we fitted to DFT, searched at random for the complexes, intermediates and saddles, with protons passing directly or by way of the other molecules. It kept only paths on which the named etchant breaks the named bond, though a water may bind the centre too, and which leave the cluster's other bonds whole. So an attack by another of the molecules, on another bond or on a capping group may be faster. Most of that search ran on a quicker network that we taught to copy the potential, which then refined the lowest. All structures are closed shells, so no path by way of radicals, or of the solid's own electrons and holes, was searched.", "structures_and_vibrations": "B3LYP-D4 in PySCF, in a C-PCM continuum of water with SMD's radii (but at least 2 Å for metals), then converged the lowest candidates, followed each saddle downhill to both its ends by relaxations in short steps, and gave the vibrations, by differences of its forces. Its basis is def2-SVP on H to F, and def2-TZVP on heavier atoms without the main groups' f functions, with diffuse functions on N, chalcogens and halogens. Every structure, vibration and energy here is from DFT or beyond. ", "energies": "Final energies are single points by PySCF, in the def2-TZVPD basis with density fitting, in SMD's continuum of water at 25 °C, with SMD18's radii for Br and I and at least 2 Å for each metal. Elements past Kr have def2's scalar-relativistic core potentials, and there is no other relativity, no spin–orbit coupling and no counterpoise correction. The second continuum is C-PCM, with 1.2 times the van der Waals radii (1.32 Å for H, and at least 2.4 Å for metals) and no surface tensions. The values in a vacuum are on the same structures. There most ions with two or more negative charges don't bind their last electrons, which only the basis holds in. CCSD(T) is a composite estimate of its basis limit in a vacuum, with ωB97M-V's solvation energy added: Hartree–Fock in quadruple zeta, MP2's correlation extrapolated from triple and quadruple zeta (both by PySCF), and Psi4's DLPNO-CCSD(T) less its local MP2 in triple zeta, with its normal cut-offs, but for a tight one on pairs and looser ones on triples. The bases are jun-cc-pV(n+d)Z for H, B to F and Al to Cl, cc-pwCVnZ for the d block, and aug-cc-pwCVnZ less its highest diffuse shell for the heavier p block, with core potentials from Cu on. The d block's outer cores and the heavier p block's d shells are correlated, and other cores are frozen. On 14 small reactions of ours, the local approximation was 0.014 eV (0.6% of their mean size) from canonical CCSD(T) on average, and at most 0.04 eV (3%), and bound every complex a little too weakly.", "charges_and_bond_orders": "Charges, Wiberg's bond orders (both in intrinsic atomic orbitals) and frontier levels are ωB97M-V's in SMD. Atoms are numbered by their lines in that point's own structure, and angles are in degrees.", "free_energies": "A free energy adds to each method's energy the zero-point and thermal terms of a rigid rotor and harmonic oscillator, with Grimme's free-rotor entropy for soft modes, at 1 mol/L. Each state is the lowest arrangement that was found for it, with no symmetry number or entropy of conformers, so values are for one bond. Changes of conformer and of hydrogen bonds, the moves of protons away from an intermediate's centre or within the reactants' and products' complexes, and a metal's uptake of water are all taken to be fast.", "barriers_and_rates": "The barrier is the largest rise in free energy along the path, from the separate reactants, their complex, or any intermediate that is reached before that rise's top. B3LYP-D4, with estimated thermal terms, judges which minima off the path are so reached. But where such a minimum seemed deep enough to raise the barrier, and its way in lay within about 30 kJ/mol of that top, ωB97M-V at 25 °C settles it for all methods. Every method's barrier is along the path that is lowest by ωB97M-V, which needn't be its own lowest. Rates are Eyring's, with no tunnelling or recrossing. The continuum is that of pure water at 25 °C at every temperature, which is a rough stand-in for a hot or concentrated bath, and its own entropy is counted in the energy. Bringing molecules together costs a gas's entropy here, so a barrier from the separate reactants probably grows too fast with temperature, by roughly 15 kJ/mol in 100 K, and these rates give no reliable activation energy."}, "known_errors": "These calculations missed their check against measurements, in every method. On 31 measured rates of molecules in water, ωB97M-V's barriers are 13 kJ/mol (17%) off on average, which is over a hundredfold in rate. It orders 49 of 53 clearly different pairs of molecules' rates rightly, but its differences are about as far off as the measured ones are large. Against 19 etch rates of Si, Ge and their compounds, each taken as one site's barrier, it's 27 kJ/mol (30%) off, and orders only 16 of 21 clear pairs rightly, so it doesn't predict selectivities. Its 22 activation energies are 30 kJ/mol (51%) too low on average. No molecule tested an oxidation, fluoride's attack on Si, or any bond of Si or Ge but Si–O, and nothing tested HfO₂, ZrO₂, a low-k film or any III–V compound but AlN. For Si–O bonds, ωB97M-V's barriers are 13 kJ/mol (19%) too high on average for four methylsiloxanes with H₃O⁺ and OH⁻, but 30 (30%) too low against six etch rates of silica. In our own tests, three new searches in place of the one, with an earlier and less thorough way of following them up, moved 102 barriers by 4 kJ/mol (6%) on average, 13 of them by over 10, and by at most 26. Converging and vibrating the structures again in a triple-zeta basis on every atom moved 21 smaller cases' barriers by 1.2 kJ/mol (1.4%) on average, and by at most 4. The forces leave out the grid's response. Adding it, on a finer grid, moved 34 structures' free energies by 0.3 kJ/mol on average (0.4% of a typical barrier), and by at most 3.", "separate_reactants": {"about": "The zero of every level is the cluster alone at 1 mol/L, and the etchant together with its waters at 13.8 mol/L, which is pure water's 55.3 shared among such clusters, each in the continuum.", "cluster": {"centre": "Si2", "centre's_charge": 1.74, "centre's_neighbours": [{"atoms": "Si2–O5", "group": "O(Si), which leaves", "length_ang": 1.662, "bond_order": 0.69, "charge": -1.02, "hydrogen_bonds_accepted": 0}, {"atoms": "Si2–C1", "group": "CH₃", "length_ang": 1.854, "bond_order": 0.81, "charge": -0.94, "angle_from_the_leaving_atom": 108}, {"atoms": "Si2–C3", "group": "CH₃", "length_ang": 1.847, "bond_order": 0.83, "charge": -0.92, "angle_from_the_leaving_atom": 108}, {"atoms": "Si2–O4", "group": "OH", "length_ang": 1.663, "bond_order": 0.75, "charge": -0.91, "hydrogen_bonds_accepted": 0, "angle_from_the_leaving_atom": 109}], "highest_filled_eV": -10.476, "lowest_empty_eV": 0.601}, "etchant_with_its_waters": {"molecules": "4 H₂O", "highest_filled_eV": -11.552}}, "mechanism": "associative: the centre takes a new group, and the bond breaks afterwards", "lowest_path_found": [{"point": "the reactants' complex", "molecules": "Si₂C₂H₁₀O₅ + 4 H₂O", "free_energy_at_25_C_kJ_per_mol": {"ωB97M-V": 3.8, "PBE0-D3(BJ)": -1.9, "r²SCAN-D4": -4.4, "LC-ωPBE-D3(BJ)": 6.9, "ωB97M-V in C-PCM": 0.9}, "energy_without_thermal_terms_by_ωB97M-V_kJ_per_mol": -58.4, "centre": "Si2", "centre's_charge": 1.72, "centre's_neighbours": [{"atoms": "Si2–O5", "group": "O(Si), which leaves", "length_ang": 1.657, "bond_order": 0.7, "charge": -1.01, "hydrogen_bonds_accepted": 0}, {"atoms": "Si2–C1", "group": "CH₃", "length_ang": 1.852, "bond_order": 0.82, "charge": -0.93, "angle_from_the_leaving_atom": 107}, {"atoms": "Si2–C3", "group": "CH₃", "length_ang": 1.85, "bond_order": 0.82, "charge": -0.92, "angle_from_the_leaving_atom": 109}, {"atoms": "Si2–O4", "group": "OH", "length_ang": 1.665, "bond_order": 0.74, "charge": -0.89, "hydrogen_bonds_accepted": 1, "angle_from_the_leaving_atom": 109}]}, {"point": "saddle 1", "what": "Between the two ends of its descents, Si2–O11 forms, H26 moves from O11 to O12 and H29 moves from O12 to O10.", "unstable_mode_per_cm": "769i", "that_mode_mostly_changes": ["O12–H29", "O10–H29"], "free_energy_at_25_C_kJ_per_mol": {"ωB97M-V": 117.5, "PBE0-D3(BJ)": 109.7, "r²SCAN-D4": 100.1, "LC-ωPBE-D3(BJ)": 116.5, "ωB97M-V in C-PCM": 120.9}, "energy_without_thermal_terms_by_ωB97M-V_kJ_per_mol": 65.0, "note": "By ωB97M-V, with the thermal terms, it lies under a neighbouring minimum, and so is no barrier from that side.", "centre": "Si2", "centre's_charge": 1.66, "centre's_neighbours": [{"atoms": "Si2–O5", "group": "O(Si), which leaves", "length_ang": 1.842, "bond_order": 0.48, "charge": -1.05, "hydrogen_bonds_accepted": 0}, {"atoms": "Si2–C1", "group": "CH₃", "length_ang": 1.881, "bond_order": 0.8, "charge": -0.9, "angle_from_the_leaving_atom": 91}, {"atoms": "Si2–C3", "group": "CH₃", "length_ang": 1.887, "bond_order": 0.78, "charge": -0.9, "angle_from_the_leaving_atom": 93}, {"atoms": "Si2–O4", "group": "OH", "length_ang": 1.728, "bond_order": 0.66, "charge": -0.86, "hydrogen_bonds_accepted": 1, "angle_from_the_leaving_atom": 89}, {"atoms": "Si2–O11", "group": "OH", "length_ang": 1.889, "bond_order": 0.44, "charge": -0.87, "hydrogen_bonds_accepted": 1, "angle_from_the_leaving_atom": 172}], "other_changing_bonds": [{"atoms": "O10–H29", "length_ang": 1.189, "bond_order": 0.44}, {"atoms": "O11–H26", "length_ang": 1.416, "bond_order": 0.27}, {"atoms": "O12–H26", "length_ang": 1.076, "bond_order": 0.58}, {"atoms": "O12–H29", "length_ang": 1.233, "bond_order": 0.4}]}, {"point": "intermediate 1", "what": "an adduct", "molecules": "Si₂C₂H₁₁O₆⁻ + H₃O⁺ + 2 H₂O", "free_energy_at_25_C_kJ_per_mol": {"ωB97M-V": 120.8, "PBE0-D3(BJ)": 115.6, "r²SCAN-D4": 108.1, "LC-ωPBE-D3(BJ)": 121.9, "ωB97M-V in C-PCM": 125.8}, "energy_without_thermal_terms_by_ωB97M-V_kJ_per_mol": 59.8, "centre": "Si2", "centre's_charge": 1.66, "centre's_neighbours": [{"atoms": "Si2–O5", "group": "O(Si), which leaves", "length_ang": 1.861, "bond_order": 0.47, "charge": -1.05, "hydrogen_bonds_accepted": 0}, {"atoms": "Si2–C1", "group": "CH₃", "length_ang": 1.883, "bond_order": 0.8, "charge": -0.9, "angle_from_the_leaving_atom": 90}, {"atoms": "Si2–C3", "group": "CH₃", "length_ang": 1.888, "bond_order": 0.78, "charge": -0.9, "angle_from_the_leaving_atom": 92}, {"atoms": "Si2–O4", "group": "OH", "length_ang": 1.742, "bond_order": 0.63, "charge": -0.83, "hydrogen_bonds_accepted": 1, "angle_from_the_leaving_atom": 88}, {"atoms": "Si2–O11", "group": "OH", "length_ang": 1.845, "bond_order": 0.48, "charge": -0.91, "hydrogen_bonds_accepted": 1, "angle_from_the_leaving_atom": 171}]}, {"point": "saddle 2", "what": "Between the two ends of its descents, H28 moves from O12 to O11.", "unstable_mode_per_cm": "469i", "that_mode_mostly_changes": ["O12–H28", "O11–H28"], "free_energy_at_25_C_kJ_per_mol": {"ωB97M-V": 114.5, "PBE0-D3(BJ)": 110.6, "r²SCAN-D4": 104.3, "LC-ωPBE-D3(BJ)": 114.3, "ωB97M-V in C-PCM": 116.9}, "energy_without_thermal_terms_by_ωB97M-V_kJ_per_mol": 63.9, "note": "By ωB97M-V, with the thermal terms, it lies under a neighbouring minimum, and so is no barrier from that side.", "centre": "Si2", "centre's_charge": 1.69, "centre's_neighbours": [{"atoms": "Si2–O5", "group": "O(Si), which leaves", "length_ang": 1.819, "bond_order": 0.48, "charge": -1.04, "hydrogen_bonds_accepted": 0}, {"atoms": "Si2–C1", "group": "CH₃", "length_ang": 1.885, "bond_order": 0.78, "charge": -0.91, "angle_from_the_leaving_atom": 92}, {"atoms": "Si2–C3", "group": "CH₃", "length_ang": 1.886, "bond_order": 0.78, "charge": -0.91, "angle_from_the_leaving_atom": 93}, {"atoms": "Si2–O4", "group": "OH", "length_ang": 1.803, "bond_order": 0.54, "charge": -0.98, "hydrogen_bonds_accepted": 0, "angle_from_the_leaving_atom": 164}, {"atoms": "Si2–O11", "group": "OH₂", "length_ang": 1.779, "bond_order": 0.56, "charge": -0.75, "hydrogen_bonds_accepted": 0, "angle_from_the_leaving_atom": 82}], "other_changing_bonds": [{"atoms": "O11–H28", "length_ang": 1.191, "bond_order": 0.43}, {"atoms": "O12–H28", "length_ang": 1.22, "bond_order": 0.41}]}, {"point": "intermediate 2", "what": "an adduct", "molecules": "Si₂C₂H₁₂O₆ + 3 H₂O", "free_energy_at_25_C_kJ_per_mol": {"ωB97M-V": 109.6, "PBE0-D3(BJ)": 109.4, "r²SCAN-D4": 103.7, "LC-ωPBE-D3(BJ)": 111.9, "ωB97M-V in C-PCM": 107.7}, "energy_without_thermal_terms_by_ωB97M-V_kJ_per_mol": 54.6, "centre": "Si2", "centre's_charge": 1.68, "centre's_neighbours": [{"atoms": "Si2–O5", "group": "O(Si), which leaves", "length_ang": 1.792, "bond_order": 0.5, "charge": -1.04, "hydrogen_bonds_accepted": 0}, {"atoms": "Si2–C1", "group": "CH₃", "length_ang": 1.879, "bond_order": 0.8, "charge": -0.9, "angle_from_the_leaving_atom": 93}, {"atoms": "Si2–C3", "group": "CH₃", "length_ang": 1.883, "bond_order": 0.8, "charge": -0.9, "angle_from_the_leaving_atom": 91}, {"atoms": "Si2–O4", "group": "OH", "length_ang": 1.802, "bond_order": 0.54, "charge": -0.9, "hydrogen_bonds_accepted": 1, "angle_from_the_leaving_atom": 168}, {"atoms": "Si2–O13", "group": "OH₂", "length_ang": 1.81, "bond_order": 0.51, "charge": -0.7, "hydrogen_bonds_accepted": 0, "angle_from_the_leaving_atom": 83}]}, {"point": "saddle 3", "what": "Between the two ends of its descents, Si2–O5 breaks, H25 moves from O10 to O5, H27 moves from O11 to O10 and H31 moves from O13 to O11.", "unstable_mode_per_cm": "497i", "that_mode_mostly_changes": ["O13–H31", "O11–H31"], "free_energy_at_25_C_kJ_per_mol": {"ωB97M-V": 129.5, "PBE0-D3(BJ)": 127.1, "r²SCAN-D4": 118.3, "LC-ωPBE-D3(BJ)": 130.2, "ωB97M-V in C-PCM": 139.5}, "energy_without_thermal_terms_by_ωB97M-V_kJ_per_mol": 72.6, "centre": "Si2", "centre's_charge": 1.67, "centre's_neighbours": [{"atoms": "Si2–O5", "group": "O(Si), which leaves", "length_ang": 1.894, "bond_order": 0.44, "charge": -1.03, "hydrogen_bonds_accepted": 1}, {"atoms": "Si2–C1", "group": "CH₃", "length_ang": 1.876, "bond_order": 0.8, "charge": -0.91, "angle_from_the_leaving_atom": 91}, {"atoms": "Si2–C3", "group": "CH₃", "length_ang": 1.884, "bond_order": 0.8, "charge": -0.9, "angle_from_the_leaving_atom": 92}, {"atoms": "Si2–O4", "group": "OH", "length_ang": 1.788, "bond_order": 0.56, "charge": -0.98, "hydrogen_bonds_accepted": 0, "angle_from_the_leaving_atom": 165}, {"atoms": "Si2–O13", "group": "OH", "length_ang": 1.786, "bond_order": 0.56, "charge": -0.75, "hydrogen_bonds_accepted": 2, "angle_from_the_leaving_atom": 82}], "other_changing_bonds": [{"atoms": "O10–H27", "length_ang": 1.555, "bond_order": 0.18}, {"atoms": "O11–H27", "length_ang": 1.027, "bond_order": 0.65}, {"atoms": "O11–H31", "length_ang": 1.183, "bond_order": 0.44}, {"atoms": "O13–H31", "length_ang": 1.235, "bond_order": 0.39}]}, {"point": "the products' complex", "molecules": "SiC₂H₈O₂ + SiH₄O₄ + 3 H₂O", "free_energy_at_25_C_kJ_per_mol": {"ωB97M-V": 18.4, "PBE0-D3(BJ)": 12.5, "r²SCAN-D4": 9.4, "LC-ωPBE-D3(BJ)": 21.9, "ωB97M-V in C-PCM": 17.0}, "energy_without_thermal_terms_by_ωB97M-V_kJ_per_mol": -43.7, "centre": "Si2", "centre's_charge": 1.71, "centre's_neighbours": [{"atoms": "Si2–O5", "group": "OH(Si), which leaves", "length_ang": 3.82, "bond_order": 0, "charge": -0.92, "hydrogen_bonds_accepted": 1}, {"atoms": "Si2–C1", "group": "CH₃", "length_ang": 1.851, "bond_order": 0.83, "charge": -0.92}, {"atoms": "Si2–C3", "group": "CH₃", "length_ang": 1.851, "bond_order": 0.82, "charge": -0.92}, {"atoms": "Si2–O4", "group": "OH", "length_ang": 1.67, "bond_order": 0.73, "charge": -0.89, "hydrogen_bonds_accepted": 1}, {"atoms": "Si2–O12", "group": "OH", "length_ang": 1.671, "bond_order": 0.73, "charge": -0.89, "hydrogen_bonds_accepted": 1}]}], "barrier": {"at_25_C_kJ_per_mol": {"ωB97M-V": 129.5, "PBE0-D3(BJ)": 129.1, "r²SCAN-D4": 122.7, "LC-ωPBE-D3(BJ)": 130.2, "ωB97M-V in C-PCM": 139.5}, "range_over_the_methods_kJ_per_mol": 16.8, "that_range_as_percent_of_ωB97M-V's_barrier": 13, "by_ωB97M-V_it_runs": "from the separate reactants to saddle 3", "its_parts_by_ωB97M-V_kJ_per_mol": {"energy_in_a_vacuum": 74.0, "the_continuum": -1.4, "zero_point_energy": 5.4, "thermal_enthalpy": -5.2, "minus_T_times_entropy": 56.7}, "the_same_rise_by_the_structures'_B3LYP-D4_kJ_per_mol": 135.0}, "rates": [{"celsius": 25, "barrier_by_ωB97M-V_kJ_per_mol": 129.5, "log10_of_the_rate_per_second_in_pure_water": {"ωB97M-V": -9.9, "PBE0-D3(BJ)": -9.8, "r²SCAN-D4": -8.7, "LC-ωPBE-D3(BJ)": -10.0, "ωB97M-V in C-PCM": -11.6}}, {"celsius": 80, "barrier_by_ωB97M-V_kJ_per_mol": 140.2, "log10_of_the_rate_per_second_in_pure_water": {"ωB97M-V": -7.9, "PBE0-D3(BJ)": -7.5, "r²SCAN-D4": -6.2, "LC-ωPBE-D3(BJ)": -8.0, "ωB97M-V in C-PCM": -9.3}}, {"celsius": 160, "barrier_by_ωB97M-V_kJ_per_mol": 155.8, "log10_of_the_rate_per_second_in_pure_water": {"ωB97M-V": -5.8, "PBE0-D3(BJ)": -5.6, "r²SCAN-D4": -4.5, "LC-ωPBE-D3(BJ)": -5.9, "ωB97M-V in C-PCM": -7.0}}], "another_path": {"mechanism": "associative: the centre takes a new group, and the bond breaks afterwards", "points": ["the reactants' complex", "saddle 1", "intermediate 1", {"point": "saddle 4", "what": "Between the two ends of its descents, Si2–O5 breaks, H24 moves from O10 to O5 and H27 moves from O11 to O10.", "unstable_mode_per_cm": "128i", "that_mode_mostly_changes": ["Si2–O5"], "free_energy_at_25_C_kJ_per_mol": {"ωB97M-V": 132.0, "PBE0-D3(BJ)": 128.3, "r²SCAN-D4": 119.5, "LC-ωPBE-D3(BJ)": 134.4, "ωB97M-V in C-PCM": 142.9}, "energy_without_thermal_terms_by_ωB97M-V_kJ_per_mol": 65.9, "centre": "Si2", "centre's_charge": 1.69, "centre's_neighbours": [{"atoms": "Si2–O5", "group": "O(Si), which leaves", "length_ang": 2.3, "bond_order": 0.22, "charge": -1.05, "hydrogen_bonds_accepted": 1}, {"atoms": "Si2–C1", "group": "CH₃", "length_ang": 1.866, "bond_order": 0.81, "charge": -0.91, "angle_from_the_leaving_atom": 84}, {"atoms": "Si2–C3", "group": "CH₃", "length_ang": 1.87, "bond_order": 0.81, "charge": -0.91, "angle_from_the_leaving_atom": 84}, {"atoms": "Si2–O4", "group": "OH", "length_ang": 1.732, "bond_order": 0.63, "charge": -0.95, "hydrogen_bonds_accepted": 0, "angle_from_the_leaving_atom": 169}, {"atoms": "Si2–O13", "group": "OH", "length_ang": 1.719, "bond_order": 0.65, "charge": -0.82, "hydrogen_bonds_accepted": 2, "angle_from_the_leaving_atom": 78}], "other_changing_bonds": [{"atoms": "O5–H24", "length_ang": 1.554, "bond_order": 0.17}, {"atoms": "O10–H24", "length_ang": 1.025, "bond_order": 0.67}, {"atoms": "O10–H27", "length_ang": 1.481, "bond_order": 0.22}, {"atoms": "O11–H27", "length_ang": 1.048, "bond_order": 0.61}]}, "the products' complex"], "barrier_at_25_C_kJ_per_mol": {"ωB97M-V": 132.0, "PBE0-D3(BJ)": 130.2, "r²SCAN-D4": 123.9, "LC-ωPBE-D3(BJ)": 134.4, "ωB97M-V in C-PCM": 142.9}}, "a_third_path": {"mechanism": "associative: the centre takes a new group, and the bond breaks afterwards", "points": ["the reactants' complex", {"point": "saddle 5", "what": "Between the two ends of its descents, Si2–O13 forms.", "unstable_mode_per_cm": "110i", "that_mode_mostly_changes": ["Si2–O13"], "free_energy_at_25_C_kJ_per_mol": {"ωB97M-V": 140.2, "PBE0-D3(BJ)": 138.2, "r²SCAN-D4": 134.0, "LC-ωPBE-D3(BJ)": 142.6, "ωB97M-V in C-PCM": 150.9}, "energy_without_thermal_terms_by_ωB97M-V_kJ_per_mol": 88.6, "centre": "Si2", "centre's_charge": 1.68, "centre's_neighbours": [{"atoms": "Si2–O5", "group": "OH(Si), which leaves", "length_ang": 1.85, "bond_order": 0.45, "charge": -0.84, "hydrogen_bonds_accepted": 0}, {"atoms": "Si2–C1", "group": "CH₃", "length_ang": 1.854, "bond_order": 0.83, "charge": -0.91, "angle_from_the_leaving_atom": 96}, {"atoms": "Si2–C3", "group": "CH₃", "length_ang": 1.855, "bond_order": 0.84, "charge": -0.9, "angle_from_the_leaving_atom": 96}, {"atoms": "Si2–O4", "group": "OH", "length_ang": 1.648, "bond_order": 0.79, "charge": -0.9, "hydrogen_bonds_accepted": 1, "angle_from_the_leaving_atom": 96}, {"atoms": "Si2–O13", "group": "OH₂", "length_ang": 2.391, "bond_order": 0.18, "charge": -0.75, "hydrogen_bonds_accepted": 0, "angle_from_the_leaving_atom": 178}]}, {"point": "intermediate 3", "what": "an adduct", "molecules": "Si₂C₂H₁₂O₆ + 3 H₂O", "free_energy_at_25_C_kJ_per_mol": {"ωB97M-V": 132.8, "PBE0-D3(BJ)": 130.2, "r²SCAN-D4": 126.0, "LC-ωPBE-D3(BJ)": 133.8, "ωB97M-V in C-PCM": 144.8}, "energy_without_thermal_terms_by_ωB97M-V_kJ_per_mol": 80.6, "centre": "Si2", "centre's_charge": 1.66, "centre's_neighbours": [{"atoms": "Si2–O5", "group": "OH(Si), which leaves", "length_ang": 1.994, "bond_order": 0.34, "charge": -0.85, "hydrogen_bonds_accepted": 0}, {"atoms": "Si2–C1", "group": "CH₃", "length_ang": 1.864, "bond_order": 0.83, "charge": -0.9, "angle_from_the_leaving_atom": 90}, {"atoms": "Si2–C3", "group": "CH₃", "length_ang": 1.864, "bond_order": 0.83, "charge": -0.9, "angle_from_the_leaving_atom": 89}, {"atoms": "Si2–O4", "group": "OH", "length_ang": 1.656, "bond_order": 0.78, "charge": -0.91, "hydrogen_bonds_accepted": 1, "angle_from_the_leaving_atom": 91}, {"atoms": "Si2–O13", "group": "OH₂", "length_ang": 1.985, "bond_order": 0.36, "charge": -0.7, "hydrogen_bonds_accepted": 0, "angle_from_the_leaving_atom": 179}], "imaginary_modes_counted_as_real_per_cm": ["13i"]}, {"point": "saddle 6", "what": "Between the two ends of its descents, Si2–O5 breaks, H23 moves from O4 to O9, H24 moves from O10 to O12, H28 moves from O12 to O4 and H31 moves from O13 to O10.", "unstable_mode_per_cm": "82i", "that_mode_mostly_changes": ["Si2–O5"], "free_energy_at_25_C_kJ_per_mol": {"ωB97M-V": 135.3, "PBE0-D3(BJ)": 131.6, "r²SCAN-D4": 126.6, "LC-ωPBE-D3(BJ)": 136.4, "ωB97M-V in C-PCM": 149.3}, "energy_without_thermal_terms_by_ωB97M-V_kJ_per_mol": 86.1, "centre": "Si2", "centre's_charge": 1.67, "centre's_neighbours": [{"atoms": "Si2–O5", "group": "OH(Si), which leaves", "length_ang": 2.37, "bond_order": 0.17, "charge": -0.89, "hydrogen_bonds_accepted": 0}, {"atoms": "Si2–C1", "group": "CH₃", "length_ang": 1.858, "bond_order": 0.83, "charge": -0.91, "angle_from_the_leaving_atom": 83}, {"atoms": "Si2–C3", "group": "CH₃", "length_ang": 1.858, "bond_order": 0.84, "charge": -0.9, "angle_from_the_leaving_atom": 84}, {"atoms": "Si2–O4", "group": "OH", "length_ang": 1.641, "bond_order": 0.81, "charge": -0.91, "hydrogen_bonds_accepted": 1, "angle_from_the_leaving_atom": 85}, {"atoms": "Si2–O13", "group": "OH₂", "length_ang": 1.852, "bond_order": 0.47, "charge": -0.7, "hydrogen_bonds_accepted": 0, "angle_from_the_leaving_atom": 179}], "other_changing_bonds": [{"atoms": "O4–H23", "length_ang": 1.048, "bond_order": 0.61}, {"atoms": "O9–H23", "length_ang": 1.472, "bond_order": 0.22}, {"atoms": "O10–H31", "length_ang": 1.478, "bond_order": 0.22}, {"atoms": "O13–H31", "length_ang": 1.048, "bond_order": 0.61}]}, "the products' complex"], "barrier_at_25_C_kJ_per_mol": {"ωB97M-V": 140.2, "PBE0-D3(BJ)": 140.1, "r²SCAN-D4": 138.4, "LC-ωPBE-D3(BJ)": 142.6, "ωB97M-V in C-PCM": 150.9}}, "net_reaction": {"about": "That bond's reaction with the neutral reagent, between separate molecules in the continuum with no explicit water, each at 1 mol/L but for water, which is pure. Against eight measured equilibria, ωB97M-V's net reactions are 28 kJ/mol (109%) too favourable for the four in which HF replaces a borate's OH, and 6 (47%) off on average for the rest.", "smiles": "C[Si](C)(O)O[Si](O)(O)O + O >> C[Si](C)(O)O + O[Si](O)(O)O", "free_energy_at_25_C_kJ_per_mol": {"ωB97M-V": 3.6, "PBE0-D3(BJ)": 4.1, "r²SCAN-D4": 2.8, "LC-ωPBE-D3(BJ)": 6.0, "CCSD(T)": 4.8, "ωB97M-V in C-PCM": 3.8}, "energy_without_thermal_terms_by_ωB97M-V_kJ_per_mol": 22.8}, "starts_in_the_search": 9096, "series": ["Si–OSi(OH)₃, with OH or CH₃ on the centre, in which what changes is the number of CH₃ groups on the centre", "Si(CH₃)₂(OH)–OSi(OH)₃ with each etchant"], "structures_ang": {"the separate cluster": ["C -1.664 -0.910 -0.909", "Si -0.619 0.606 -0.690", "C -1.565 2.160 -0.373", "O 0.305 0.890 -2.043", "O 0.395 0.354 0.603", "Si 1.507 -0.629 1.241", "O 2.717 0.199 1.962", "O 0.925 -1.511 2.490", "O 2.026 -1.560 -0.007", "H -2.238 -1.118 0.008", "H -1.037 -1.790 -1.127", "H -2.376 -0.781 -1.740", "H -0.884 3.019 -0.255", "H -2.253 2.375 -1.207", "H -2.163 2.066 0.548", "H 0.799 0.147 -2.421", "H 3.251 0.804 1.426", "H 0.165 -2.091 2.334", "H 2.707 -2.229 0.160"], "the reactants' complex": ["C 0.397 0.335 -2.928", "Si -0.016 1.101 -1.293", "C -0.491 2.887 -1.376", "O 1.283 1.009 -0.255", "O -1.274 0.237 -0.646", "Si -2.007 -0.358 0.675", "O -1.925 0.674 1.937", "O -3.590 -0.643 0.360", "O -1.332 -1.786 1.094", "O 0.143 -2.956 -0.799", "O 1.034 -1.423 2.659", "O 0.676 1.357 2.391", "O 2.227 -1.485 0.220", "H 0.695 -0.718 -2.801", "H 1.228 0.873 -3.413", "H -0.474 0.366 -3.602", "H -0.712 3.279 -0.369", "H -1.390 3.019 -2.000", "H 0.321 3.492 -1.811", "H 1.718 0.124 -0.151", "H -1.025 0.997 2.193", "H -4.140 0.097 0.059", "H -0.851 -2.293 0.380", "H 3.170 -1.709 0.216", "H 0.993 -2.535 -0.527", "H 0.162 -1.636 2.263", "H 1.003 -0.448 2.767", "H 1.931 -1.522 1.169", "H 0.965 2.177 2.819", "H 1.000 1.395 1.458", "H 0.281 -3.909 -0.688"], "saddle 1": ["C 2.167 0.521 -2.269", "Si 0.884 -0.025 -1.007", "C 1.403 -1.041 0.496", "O -0.789 0.316 -1.277", "O 1.035 1.570 -0.097", "Si 0.233 2.331 1.044", "O -1.251 2.689 0.414", "O 1.022 3.667 1.588", "O -0.098 1.455 2.410", "O -2.425 -1.310 -0.044", "O 0.483 -1.595 -1.978", "O -1.102 -3.153 -0.859", "O -1.865 -0.691 2.475", "H 1.681 1.170 -3.019", "H 2.966 1.113 -1.797", "H 2.626 -0.320 -2.812", "H 0.502 -1.374 1.038", "H 1.954 -1.948 0.203", "H 2.019 -0.465 1.201", "H -1.063 1.197 -0.970", "H -1.943 3.053 0.985", "H 1.476 4.221 0.935", "H 0.639 1.229 2.998", "H -1.883 -0.614 -0.537", "H -2.250 -1.123 0.928", "H -0.390 -2.534 -1.378", "H 1.293 -2.080 -2.190", "H -1.588 -3.658 -1.531", "H -1.846 -2.290 -0.387", "H -2.636 -0.394 2.981", "H -1.254 0.082 2.457"], "intermediate 1": ["C 2.153 0.561 -2.288", "Si 0.893 -0.044 -1.027", "C 1.441 -1.041 0.479", "O -0.799 0.307 -1.246", "O 1.037 1.563 -0.100", "Si 0.239 2.308 1.052", "O -1.246 2.679 0.430", "O 1.029 3.636 1.621", "O -0.099 1.414 2.406", "O -2.398 -1.251 -0.057", "O 0.486 -1.566 -1.987", "O -1.073 -3.289 -0.801", "O -1.932 -0.645 2.405", "H 1.648 1.233 -3.005", "H 2.957 1.143 -1.811", "H 2.607 -0.257 -2.869", "H 0.548 -1.367 1.039", "H 1.983 -1.953 0.185", "H 2.071 -0.461 1.170", "H -1.066 1.189 -0.935", "H -1.940 3.025 1.010", "H 1.495 4.193 0.980", "H 0.636 1.167 2.988", "H -1.790 -0.583 -0.575", "H -2.244 -1.045 0.935", "H -0.432 -2.680 -1.305", "H 1.294 -2.038 -2.233", "H -1.523 -3.820 -1.476", "H -1.969 -2.165 -0.277", "H -2.718 -0.317 2.868", "H -1.286 0.103 2.420"], "saddle 2": ["C 0.683 1.063 2.702", "Si 0.615 1.393 0.847", "C -0.906 2.233 0.113", "O 1.631 2.881 0.916", "O -0.027 -0.276 0.516", "Si -1.296 -1.209 0.483", "O -0.766 -2.777 0.511", "O -2.341 -1.100 1.753", "O -2.133 -0.911 -0.919", "O 1.446 -3.182 -1.101", "O 1.917 0.841 -0.232", "O 1.698 -0.706 -2.068", "O -0.685 -0.120 -3.103", "H 0.786 1.985 3.296", "H -0.206 0.514 3.048", "H 1.560 0.430 2.921", "H -1.841 1.772 0.470", "H -0.892 2.117 -0.985", "H -0.946 3.311 0.333", "H 1.271 3.539 1.525", "H -1.418 -3.493 0.521", "H -2.840 -0.277 1.858", "H -2.965 -1.383 -1.078", "H 0.681 -3.124 -0.482", "H 2.201 -3.439 -0.550", "H 0.819 -0.501 -2.503", "H 2.573 1.528 -0.429", "H 1.798 0.060 -1.124", "H 1.627 -1.640 -1.713", "H -0.766 0.844 -3.172", "H -1.276 -0.371 -2.352"], "intermediate 2": ["C -0.992 0.375 1.782", "Si 0.116 0.896 0.356", "C 1.588 2.058 0.528", "O -1.036 2.188 -0.143", "O 1.175 -0.539 0.530", "Si 1.854 -1.737 1.301", "O 1.010 -2.352 2.572", "O 3.285 -1.386 2.037", "O 2.085 -2.903 0.139", "O -2.223 0.726 -2.820", "O -3.575 1.691 -0.683", "O 0.714 -2.129 -2.106", "O -0.183 0.192 -1.285", "H -1.808 1.081 1.990", "H -0.388 0.257 2.696", "H -1.433 -0.613 1.568", "H 2.212 1.761 1.387", "H 1.309 3.116 0.640", "H 2.224 1.965 -0.369", "H -0.705 2.767 -0.846", "H 0.065 -2.518 2.441", "H 3.989 -1.009 1.490", "H 2.474 -3.754 0.389", "H -0.968 0.442 -1.876", "H -2.590 -0.100 -3.171", "H -2.642 1.933 -0.402", "H -4.043 2.533 -0.783", "H 0.179 -0.716 -1.550", "H 1.208 -2.539 -1.358", "H -0.015 -2.740 -2.297", "H -2.884 1.053 -2.156"], "saddle 3": ["C -0.262 2.373 1.058", "Si -0.198 1.601 -0.651", "C -1.779 1.506 -1.670", "O 0.461 3.039 -1.484", "O -0.492 -0.124 0.071", "Si -0.830 -1.510 -0.657", "O -2.427 -1.845 -0.874", "O -0.300 -2.750 0.301", "O -0.124 -1.591 -2.147", "O 1.172 -0.395 2.244", "O 2.772 -0.420 0.242", "O 0.469 -2.970 2.945", "O 1.317 0.843 -1.217", "H -0.628 3.410 0.993", "H 0.753 2.418 1.487", "H -0.900 1.816 1.760", "H -2.606 1.054 -1.101", "H -2.098 2.501 -2.017", "H -1.616 0.888 -2.570", "H -0.174 3.765 -1.542", "H -2.928 -1.285 -1.486", "H -0.471 -3.652 -0.012", "H 0.618 -0.974 -2.270", "H 0.995 -1.281 2.638", "H 0.439 -0.272 1.590", "H 2.889 -1.325 -0.094", "H 2.238 -0.493 1.116", "H -0.301 -3.009 3.532", "H 0.097 -2.966 2.033", "H 1.852 1.473 -1.727", "H 2.061 0.175 -0.492"], "the products' complex": ["C 2.863 0.796 -1.551", "Si 1.413 -0.340 -1.364", "C 1.498 -1.877 -2.392", "O 1.328 -0.700 0.264", "O -1.146 -1.468 1.239", "Si -2.455 -0.976 0.383", "O -2.145 -1.203 -1.205", "O -2.841 0.573 0.734", "O -3.713 -1.931 0.810", "O 0.961 1.450 1.926", "O -0.579 -0.198 3.514", "O -0.015 0.412 -1.794", "O -0.829 2.278 0.042", "H 3.791 0.300 -1.222", "H 2.728 1.708 -0.946", "H 2.988 1.095 -2.604", "H 2.406 -2.453 -2.151", "H 1.524 -1.628 -3.465", "H 0.623 -2.522 -2.210", "H 0.494 -1.121 0.584", "H -1.422 -0.640 -1.576", "H -2.177 1.269 0.499", "H -4.578 -1.778 0.400", "H 1.760 1.923 2.203", "H 1.267 0.701 1.356", "H -1.338 0.273 3.891", "H -0.025 0.499 3.090", "H -1.001 -1.048 2.135", "H -0.275 1.203 -1.261", "H -0.159 2.173 0.763", "H -0.947 3.230 -0.092"], "saddle 4": ["C -0.489 2.306 1.310", "Si -0.236 1.762 -0.456", "C -1.733 1.600 -1.565", "O 0.523 3.165 -1.128", "O -0.869 -0.307 0.326", "Si -0.982 -1.592 -0.602", "O -0.004 -1.474 -1.931", "O -2.517 -1.950 -1.106", "O -0.469 -3.007 0.115", "O 0.367 -0.690 2.544", "O 2.356 -0.592 1.012", "O 2.273 -3.060 0.293", "O 1.155 0.817 -0.818", "H -0.738 3.380 1.326", "H 0.445 2.179 1.881", "H -1.284 1.751 1.824", "H -2.594 1.166 -1.039", "H -2.022 2.589 -1.958", "H -1.504 0.959 -2.432", "H -0.033 3.956 -1.160", "H 0.617 -0.725 -1.826", "H -3.063 -1.199 -1.382", "H -0.939 -3.315 0.905", "H -0.221 -0.514 1.723", "H 0.261 0.080 3.122", "H 2.408 -1.560 0.675", "H 1.619 -0.611 1.757", "H 1.293 -3.164 0.207", "H 2.633 -3.257 -0.586", "H 1.812 1.347 -1.299", "H 1.933 -0.040 0.268"], "saddle 5": ["C -1.410 0.189 -1.943", "Si -0.185 -0.136 -0.590", "C -0.242 -1.723 0.369", "O 1.223 0.721 -0.598", "O -1.022 0.901 0.693", "Si -0.651 2.470 1.317", "O -0.754 2.331 2.952", "O -1.983 3.388 1.020", "O 0.719 2.874 0.669", "O 3.029 -2.698 -0.905", "O -3.291 0.037 1.497", "O 3.440 -0.409 0.518", "O 0.989 -1.447 -2.209", "H -1.172 -0.320 -2.886", "H -2.409 -0.139 -1.610", "H -1.465 1.275 -2.128", "H -1.236 -1.834 0.832", "H 0.502 -1.688 1.182", "H -0.047 -2.610 -0.247", "H -1.929 0.527 1.001", "H -0.030 1.878 3.408", "H -2.148 3.654 0.104", "H 1.140 1.635 -0.136", "H 3.279 -1.926 -0.336", "H 3.814 -2.887 -1.440", "H -3.247 -0.906 1.724", "H -3.958 0.095 0.793", "H 3.268 -0.497 1.468", "H 2.633 0.032 0.150", "H 1.386 -0.864 -2.874", "H 1.756 -1.922 -1.796"], "intermediate 3": ["C -1.371 0.213 -1.907", "Si -0.059 -0.242 -0.664", "C -0.218 -1.714 0.469", "O 1.293 0.707 -0.556", "O -0.984 0.877 0.702", "Si -0.659 2.436 1.307", "O -0.913 2.368 2.936", "O -1.929 3.395 0.865", "O 0.774 2.818 0.788", "O 2.948 -2.629 -1.033", "O -3.344 -0.018 1.412", "O 3.559 -0.433 0.423", "O 0.882 -1.364 -2.005", "H -1.198 -0.212 -2.906", "H -2.354 -0.136 -1.549", "H -1.430 1.309 -1.995", "H -1.274 -1.859 0.748", "H 0.340 -1.519 1.399", "H 0.152 -2.649 0.028", "H -1.887 0.505 0.953", "H -0.256 1.887 3.460", "H -1.991 3.628 -0.073", "H 1.177 1.588 -0.043", "H 3.298 -1.900 -0.455", "H 3.644 -2.804 -1.684", "H -3.282 -0.942 1.702", "H -3.959 -0.036 0.661", "H 3.447 -0.539 1.380", "H 2.736 0.028 0.115", "H 1.166 -0.886 -2.802", "H 1.695 -1.876 -1.676"], "saddle 6": ["C -0.216 -1.772 0.465", "Si 0.079 -0.376 -0.726", "C -1.263 0.240 -1.855", "O 1.332 0.638 -0.417", "O -1.084 0.880 0.913", "Si -0.740 2.454 1.345", "O -0.993 2.638 2.973", "O -1.954 3.435 0.783", "O 0.721 2.745 0.818", "O 3.023 -2.599 -1.117", "O -3.574 -0.078 1.312", "O 3.647 -0.500 0.433", "O 0.980 -1.396 -1.982", "H 0.205 -2.721 0.102", "H 0.236 -1.538 1.440", "H -1.297 -1.913 0.622", "H -1.288 1.340 -1.851", "H -2.245 -0.116 -1.507", "H -1.118 -0.101 -2.891", "H -2.001 0.535 1.061", "H -0.353 2.206 3.557", "H -2.015 3.533 -0.178", "H 1.130 1.532 0.090", "H 3.391 -1.900 -0.509", "H 3.700 -2.746 -1.797", "H -3.548 -1.046 1.242", "H -4.172 0.200 0.600", "H 2.810 -0.026 0.189", "H 3.580 -0.666 1.385", "H 1.194 -0.960 -2.825", "H 1.833 -1.921 -1.673"]}, "run_times": ["search by a learned potential (OrbMol-v2) plus a model of solvation (31 atoms): 784 s on 32 vCPUs (AMD EPYC).", "convergence of saddles, with the descents to their ends, by B3LYP-D4 in C-PCM water, in PySCF, 7 runs (31 atoms): 661 to 1,245 s each on 16 vCPUs (AMD EPYC).", "relaxation of the lowest candidates by B3LYP-D4 in C-PCM water, in PySCF, 6 runs (31 atoms): 64 to 880 s each on 16 vCPUs (AMD EPYC, Intel Xeon).", "vibrations by B3LYP-D4 in C-PCM water, in PySCF, 11 runs (31 atoms): 641 to 928 s each on 32 vCPUs (AMD EPYC, Intel Xeon).", "def2-TZVPD single points in PySCF, in four functionals in SMD water, and in ωB97M-V also in C-PCM and a vacuum, 13 runs (31 atoms): 634 to 1,036 s each on 8 vCPUs (AMD EPYC, Intel Xeon).", "search by a learned potential (OrbMol-v2) plus a model of solvation, 3 runs (12 to 19 atoms): 90 to 287 s each on 16 vCPUs (AMD EPYC).", "relaxation of the lowest candidates by B3LYP-D4 in C-PCM water, in PySCF (19 atoms): 268 s on 8 vCPUs (AMD EPYC).", "vibrations by B3LYP-D4 in C-PCM water, in PySCF (19 atoms): 309 s on 16 vCPUs (Intel Xeon).", "relaxation of the lowest candidates by B3LYP-D4 in C-PCM water, in PySCF, 4 runs (3 to 13 atoms): 17 to 133 s each on 4 vCPUs (AMD EPYC).", "vibrations by B3LYP-D4 in C-PCM water, in PySCF, 4 runs (3 to 13 atoms): 7 to 235 s each on 4 vCPUs (AMD EPYC, Intel Xeon).", "search by a learned potential (OrbMol-v2) plus a model of solvation, 2 runs (3 to 9 atoms): 10 to 208 s each on 4 vCPUs (AMD EPYC).", "def2-TZVPD single points in PySCF, in four functionals in SMD water, and in ωB97M-V also in C-PCM and a vacuum, 5 runs (3 to 19 atoms): 18 to 673 s each on 4 vCPUs (AMD EPYC, Intel Xeon)."]}